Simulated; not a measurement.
{"formula": "Tl2CuNiCl6", "space_group": "I4/mmm", "property": "magnetic ground state among collinear orders", "method": {"name": "r²SCAN+U (U = 3 eV on Cu and 2.4 eV on Ni)", "program": "dft", "known_error": "On oxides and halides with a U in our tests, it told rightly whether a magnet has a net moment or is an antiferromagnet in 158 of 184, missed measured ordered moments by 0.3 μB on average, and gave an order to 10 of 11 that really have none. Its competing phases and elements may have used any of our builds. Put on one zero, their energies agreed within 0.13 meV per atom in nine of ten, but about one magnetic run in fifty ended in another state."}, "notes": ["The moments are spins alone, and a site's is that within a sphere whose radius is about 0.4 of its atom's shortest bond.", "A label such as Cl2 counts that element's sites, in the structure's order.", "The values with spin–orbit coupling rest on a further run, with no atom moved and the spins started along c. All the others leave it out.", "In our tests on five chlorides and bromides, the gap in r²SCAN with a U was up to 1.5 eV too narrow.", "Where Cu is beyond divalent, the gap and the moments can be false: r²SCAN with a U gave both to LaCuO₃, whose films are paramagnetic metals (Wang et al., arXiv:2504.07369, 2025)."], "caution": "Some of these results are doubtful; see the notes after them.", "structure": {"cell": {"a": 6.749, "c": 10.252}, "sites": [["Tl", "4d", 0, 0.5, 0.25], ["Cu", "2a", 0, 0, 0], ["Ni", "2b", 0, 0, 0.5], ["Cl", "4e", 0, 0, 0.2751], ["Cl", "8h", 0.2414, 0.2414, 0]], "relaxed_in": "r²SCAN+U (U = 3 eV on Cu and 2.4 eV on Ni)", "starting_structure": "a calculated one from the Alexandria database"}, "values": {"magnetic_order": "ferrimagnetic", "kind_of_order_is_decided_in_this_method": true, "net_moment_μB_per_formula_unit": 1.0, "magnetisation_T": 0.05, "site_moments_μB": {"Cu": -0.5, "Ni": 1.62, "Cl2": -0.04}, "with_spin_orbit": {"sizes_of_spin_moments_μB": {"Cu": 0.5, "Ni": 1.61}, "net_spin_moment_μB_per_formula_unit": 1.0}, "without_it_on_the_same_k_points": {"sizes_of_spin_moments_μB": {"Cu": 0.5, "Ni": 1.62}, "net_spin_moment_μB_per_formula_unit": 1.0}, "list_of_orders": [{"order": "parallel spins on Ni with Cu opposed", "energy_meV_per_magnetic_atom": 0}, {"order": "spins opposed in half of the Cu–Ni pairs at 4.77 Å, half at 5.13 Å and half of the Cu–Cu pairs at 6.75 Å", "energy_meV_per_magnetic_atom": 75}, {"order": "spins opposed in half of the Cu–Ni pairs at 4.77 Å, none at 5.13 Å and all of the Cu–Cu pairs at 6.75 Å", "energy_meV_per_magnetic_atom": 78}]}, "ground_state": {"method": "r²SCAN+U", "program": "dft", "energy_above_hull_meV_per_atom": 39}, "notes_on_the_results": {"notes": ["By their coarse meshes of k-points, the list's energies can be several meV off.", "Spins are opposed in all of the Cu–Ni pairs at 4.77 Å and in all at 5.13 Å. The pairs that Cl bridges at over 140° are Cu–Cl–Ni at 4.77 Å (180°) and 5.13 Å (180°), all opposed.", "This is the lowest state found from 15 collinear starts. The list's distances and energies, per Cu or Ni atom, are from rougher runs with fewer k-points, on the structure relaxed from parallel spins. With the two compared states relaxed and with the full k-points, the best other state whose large spins aren't parallel lies 71 meV per Cu or Ni atom higher. The list leaves out further states, from +79 up.", "The electrons with a U may settle in several states, and this is the lowest that a search found in this cell."]}}